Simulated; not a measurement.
{"material": "amorphous SiO₂/largely crystalline HfO₂ with an oxide layer of 50% Dy and 50% Zr, at 3.6×10¹⁴ cations/cm²", "family": "thinner and thicker dipole layers between amorphous silica and largely crystalline hafnia", "design": {"dopant": "Dy", "codopant": "Zr", "share": 50, "cations": 4}, "added_cations_1e14_per_cm2": {"Dy": 1.81, "Zr": 1.81}, "method": "Learned potentials made this structure. NEP89 quenched the two films, and PET-MAD relaxed them, and then, with every mass set to 25 u, melted the middle of the stack at 5000 K, held it at 3200 K for 4.5 ps, cooled it to 1400 K in 9 ps and then to 100 K, and relaxed it. r²SCAN in our DFT code at 500 eV (PAW, Γ point, dipole correction) then relaxed it for up to 12 steps, towards 0.12 eV/Å. Atoms tagged 0 stayed where the potentials put them, and those tagged 2 moved as one body. The undoped stacks' and crystalline oxides' values were calculated beforehand in our DFT code, with the same PAW files. A threshold shift is the vacuum step of a blank, which is the same stack with a layer of HfO₂, less this stack's. The learned potential is poor for open 4f shells, so it melted Y in place of Dy, and only the DFT relaxation tells the two apart. There Dy is trivalent, with its 4f electrons held in the core, so their levels are left out of the gap. The blank's layer has as many cations as this one. What HSE06 adds to the blank is taken from a blank with eight. No cell was tested for whether bonds still join the silica to the hafnia.", "check_against_measurements": "At this dose the method failed its check. With La, Al and Y, mean shifts from the blank were 0.165 V off, where predicting no shift gives 0.166, though the three came out in the measured order. From the stack with no layer, which wasn't the check's zero, they were 0.05 V off. The measured values were interpolated or scaled from other doses, and the other elements and quantities are unchecked at this one. Measured with Dy alone, in other stacks: about −0.25 V from a 1 nm cap, of which an unknown share reached the interface (Van Elshocht et al., Journal of Vacuum Science and Technology B 27, 209, 2009). No measured shift was compared for Zr.", "limits": "There is no silicon channel, gate metal or fixed charge, and the layer was put at the interface by hand. The potentials have no explicit long-range electrostatics. PET-MAD's energies favour large dipoles more than r²SCAN's do, so it probably exaggerates differences between layers. The slab's free faces can set its gap. The melt's height is fixed by an assumed volume for each oxide, which the added thickness mostly repeats.", "note": "This is one small glass. Its step scatters from glass to glass by 0.6 to 1.2 V, depending on the layer, so only the mean of many is a prediction. A state's shares are as our DFT code divides it among the atoms, and another division would give other shares.", "caution": "Some of these results are doubtful; see the notes after them.", "zero_of_the_shifts": "The blank only adds HfO₂ to HfO₂, which should shift nothing, yet its vacuum step lies 0.21 ± 0.05 V from that of the stack with no layer, for an unknown cause. So the zero of these shifts is unsure by about that much, and those from the blank were mostly more negative than the measured ones. This layer's mean shift is negative from the blank and positive from the stack with no layer, so the calculation doesn't show which way it moves a threshold.", "threshold_shift_of_all_cells_V": {"mean": -0.064, "standard_error": 0.065, "cells": 128, "mean_from_the_stack_with_no_layer": 0.15}, "r2SCAN": {"vacuum_step_hafnia_less_silica_eV": -2.143, "slab_gap_eV": 4.175, "highest_filled_state_shares": {"O": 0.95, "Si": 0.02, "Hf": 0.02, "Zr": 0.0, "Dy": 0.02}, "lowest_empty_state_shares": {"O": 0.39, "Si": 0.0, "Hf": 0.61, "Zr": 0.0, "Dy": 0.0}, "threshold_shift_V": 0.769, "largest_force_left_eV_per_angstrom": 0.119, "dopants": {"Dy": {"effective_coordination_number": 6.11, "oxygen_bond_angstrom": 2.291, "share_of_its_oxygens_on_Si": 0.17, "share_of_its_oxygens_on_Hf": 0.92}, "Zr": {"effective_coordination_number": 4.84, "oxygen_bond_angstrom": 2.042, "share_of_its_oxygens_on_Si": 0.64, "share_of_its_oxygens_on_Hf": 0.36}}, "Si_O_Si_bridges": 42, "oxygens_on_one_Si": 12, "O_O_bonds": 0}, "structure_from_the_learned_potentials": {"cell_angstrom": [10.5, 10.5, 28.0], "elements": "O O O O Si O Si O O O O O Si O O Si Si Si O Si Si O O O Si O Si O O Si O O O Si O O O O O Si Si O O Si O O O O O Si Si O O O O O O Si Si O Si O O O Si Si O O Si O O Si O Hf Hf O O O O O O O O O O O O Hf O O Hf Hf O O O Hf Hf O O Hf O Hf Hf O Hf Hf Hf Hf O O Hf O Hf O O O O O O O O O O Hf O O O O Hf Hf Hf Hf O O O O Hf O Hf O O Hf O O Zr Dy O O O Dy Zr O O O O", "tags": "01001111001000010100011011110001001000001110110010001011111100011010110121211222221112211222122211121112112111222212111121112122211212222221211111111111111", "positions_angstrom": [[7.958, 3.794, 7.797], [6.125, 8.654, 10.198], [5.118, 6.359, 5.497], [9.864, 5.05, 6.246], [2.967, 9.538, 9.766], [0.674, 3.14, 9.894], [4.43, 3.382, 10.434], [4.31, 1.82, 10.936], [9.252, 0.925, 7.948], [0.346, 1.408, 5.815], [4.083, 4.316, 11.702], [6.62, 9.999, 7.811], [1.799, 3.466, 8.759], [5.679, 4.941, 7.586], [5.818, 0.955, 5.638], [9.546, 5.628, 15.173], [1.825, 1.175, 6.493], [4.908, 1.196, 12.291], [1.164, 7.209, 6.704], [4.845, 2.131, 6.188], [5.746, 4.946, 5.953], [5.952, 3.626, 9.839], [5.945, 4.66, 13.462], [1.703, 10.051, 6.498], [10.41, 3.097, 11.298], [4.942, 10.123, 12.744], [6.714, 7.371, 10.977], [5.678, 6.203, 11.266], [5.318, 7.782, 7.826], [0.31, 5.913, 7.278], [3.46, 8.271, 6.152], [9.308, 6.227, 13.663], [8.858, 8.914, 8.977], [5.643, 9.071, 8.76], [3.15, 8.439, 10.922], [2.117, 8.838, 8.577], [7.311, 4.863, 5.488], [4.976, 3.59, 5.436], [1.847, 2.175, 7.781], [2.095, 8.552, 6.978], [9.15, 7.367, 9.549], [1.394, 9.853, 12.598], [7.748, 0.586, 10.111], [9.296, 1.217, 6.319], [0.096, 4.388, 14.968], [3.278, 3.68, 9.337], [4.357, 10.012, 9.078], [9.771, 6.56, 8.303], [7.729, 6.706, 9.894], [6.4, 3.652, 8.27], [5.002, 7.804, 6.226], [8.697, 2.614, 5.742], [9.961, 7.072, 10.968], [8.28, 0.032, 5.769], [8.872, 2.588, 11.31], [6.512, 1.729, 12.179], [10.413, 4.568, 11.95], [9.042, 0.007, 9.292], [8.002, 1.239, 11.575], [1.189, 6.71, 12.823], [6.719, 10.214, 6.173], [3.318, 1.574, 5.915], [5.481, 2.404, 7.698], [0.686, 1.909, 12.201], [0.998, 0.377, 11.443], [8.514, 4.124, 6.3], [10.214, 0.162, 10.433], [6.064, 8.851, 5.549], [4.923, 5.482, 12.498], [7.303, 8.023, 12.304], [1.253, 4.799, 8.01], [10.278, 6.163, 12.311], [6.41, 2.556, 20.74], [9.001, 9.317, 18.422], [7.874, 2.554, 22.132], [10.305, 9.526, 16.856], [10.432, 4.328, 18.879], [1.156, 6.056, 20.743], [1.157, 9.561, 20.74], [1.159, 2.559, 20.749], [9.132, 9.569, 20.542], [3.921, 7.81, 22.499], [7.117, 8.456, 15.009], [7.306, 2.359, 17.844], [2.211, 0.358, 10.35], [6.727, 4.302, 22.562], [3.884, 9.57, 20.543], [0.878, 0.738, 17.272], [4.035, 1.663, 16.691], [3.919, 4.308, 22.509], [5.297, 7.804, 21.033], [7.879, 6.053, 22.131], [7.999, 4.62, 18.68], [1.482, 7.809, 22.552], [9.135, 2.557, 20.55], [5.291, 0.806, 21.032], [6.588, 4.435, 17.303], [4.856, 9.724, 16.677], [6.42, 0.726, 14.914], [0.041, 0.809, 21.034], [5.045, 0.82, 18.894], [6.918, 9.565, 13.499], [3.814, 9.752, 18.428], [6.732, 7.804, 22.558], [3.823, 5.933, 18.362], [6.102, 1.021, 16.862], [7.879, 9.558, 22.129], [3.61, 2.6, 18.431], [9.98, 0.808, 18.86], [2.484, 7.082, 17.491], [2.629, 6.056, 22.129], [6.406, 9.556, 20.743], [2.628, 2.558, 22.137], [9.166, 4.308, 22.506], [2.265, 1.121, 18.701], [1.475, 0.806, 22.561], [10.015, 2.272, 16.722], [2.291, 9.742, 17.098], [2.727, 4.289, 18.06], [8.451, 2.649, 14.22], [9.166, 0.806, 22.507], [10.415, 7.761, 18.922], [5.172, 4.159, 18.851], [9.419, 6.07, 18.292], [6.724, 0.806, 22.558], [4.398, 1.964, 13.623], [3.917, 0.809, 22.505], [1.478, 4.31, 22.564], [0.044, 7.809, 21.03], [9.105, 2.792, 18.5], [1.335, 8.097, 16.329], [0.043, 4.306, 21.038], [7.996, 7.526, 18.16], [9.134, 6.059, 20.546], [9.171, 7.81, 22.499], [3.886, 6.054, 20.546], [2.628, 9.561, 22.127], [3.884, 2.561, 20.551], [5.291, 4.303, 21.037], [10.308, 6.646, 16.256], [6.408, 6.052, 20.747], [10.307, 2.505, 14.744], [4.792, 7.952, 18.843], [4.02, 6.612, 13.205], [6.45, 2.851, 14.111], [6.295, 8.045, 16.869], [5.937, 3.13, 15.978], [7.378, 10.063, 17.598], [5.341, 5.996, 17.005], [3.429, 0.327, 15.016], [2.613, 8.015, 12.78], [1.389, 1.229, 15.324], [8.432, 0.18, 12.711], [2.452, 8.637, 14.778], [8.271, 5.237, 16.145]]}, "structure_after_r2SCAN": {"cell_angstrom": [10.5, 10.5, 28.0], "elements": "O O O O Si O Si O O O O O Si O O Si Si Si O Si Si O O O Si O Si O O Si O O O Si O O O O O Si Si O O Si O O O O O Si Si O O O O O O Si Si O Si O O O Si Si O O Si O O Si O Hf Hf O O O O O O O O O O O O Hf O O Hf Hf O O O Hf Hf O O Hf O Hf Hf O Hf Hf Hf Hf O O Hf O Hf O O O O O O O O O O Hf O O O O Hf Hf Hf Hf O O O O Hf O Hf O O Hf O O Zr Dy O O O Dy Zr O O O O", "tags": "01001111001000010100011011110001001000001110110010001011111100011010110121211222221112211222122211121112112111222212111121112122211212222221211111111111111", "positions_angstrom": [[7.958, 3.794, 7.797], [6.222, 8.742, 10.181], [5.118, 6.359, 5.497], [9.864, 5.05, 6.246], [2.966, 9.567, 9.755], [0.683, 3.166, 9.882], [4.439, 3.439, 10.447], [4.341, 1.891, 11.003], [9.252, 0.925, 7.948], [0.346, 1.408, 5.815], [4.12, 4.406, 11.702], [6.62, 9.999, 7.811], [1.799, 3.466, 8.759], [5.679, 4.941, 7.586], [5.818, 0.955, 5.638], [9.962, 5.946, 15.13], [1.825, 1.175, 6.493], [5.053, 1.378, 12.343], [1.164, 7.209, 6.704], [4.845, 2.131, 6.188], [5.746, 4.946, 5.953], [5.958, 3.656, 9.84], [6.149, 4.813, 13.298], [1.703, 10.051, 6.498], [10.456, 3.168, 11.291], [5.047, 10.327, 12.894], [6.744, 7.462, 10.999], [5.619, 6.359, 11.188], [5.318, 7.782, 7.826], [0.31, 5.913, 7.278], [3.46, 8.271, 6.152], [9.528, 6.435, 13.633], [8.858, 8.914, 8.977], [5.643, 9.071, 8.76], [3.236, 8.512, 10.933], [2.117, 8.838, 8.577], [7.311, 4.863, 5.488], [4.976, 3.59, 5.436], [1.847, 2.175, 7.781], [2.095, 8.552, 6.978], [9.194, 7.383, 9.554], [1.352, 9.845, 12.545], [7.761, 0.638, 10.064], [9.296, 1.217, 6.319], [0.494, 4.705, 14.902], [3.272, 3.69, 9.359], [4.357, 10.012, 9.078], [9.771, 6.56, 8.303], [7.801, 6.731, 10.006], [6.4, 3.652, 8.27], [5.002, 7.804, 6.226], [8.697, 2.614, 5.742], [10.09, 7.133, 10.923], [8.28, 0.032, 5.769], [8.914, 2.703, 11.221], [6.647, 1.854, 12.12], [10.514, 4.63, 11.975], [9.045, 0.007, 9.269], [8.092, 1.333, 11.478], [1.384, 6.764, 12.738], [6.719, 10.214, 6.173], [3.318, 1.574, 5.915], [5.481, 2.404, 7.698], [0.721, 1.963, 12.18], [0.994, 0.405, 11.419], [8.514, 4.124, 6.3], [10.216, 0.213, 10.401], [6.064, 8.851, 5.549], [4.981, 5.585, 12.454], [7.28, 8.122, 12.351], [1.253, 4.799, 8.01], [10.45, 6.259, 12.263], [6.888, 2.955, 20.644], [9.456, 9.717, 18.343], [8.353, 2.953, 22.037], [10.728, 9.928, 16.771], [10.886, 4.717, 18.773], [1.635, 6.456, 20.647], [1.635, 9.96, 20.644], [1.638, 2.959, 20.654], [9.611, 9.969, 20.446], [4.399, 8.209, 22.403], [7.609, 8.757, 15.004], [7.743, 2.728, 17.799], [2.209, 0.392, 10.325], [7.205, 4.701, 22.466], [4.362, 9.97, 20.448], [1.305, 1.141, 17.161], [4.494, 2.035, 16.634], [4.397, 4.707, 22.414], [5.775, 8.204, 20.938], [8.358, 6.452, 22.036], [8.432, 4.983, 18.641], [1.96, 8.208, 22.456], [9.613, 2.956, 20.455], [5.769, 1.206, 20.936], [7.041, 4.773, 17.234], [5.294, 10.054, 16.615], [6.737, 1.013, 14.84], [0.519, 1.208, 20.939], [5.489, 1.179, 18.802], [7.124, 9.743, 13.492], [4.257, 10.099, 18.34], [7.21, 8.203, 22.462], [4.299, 6.313, 18.278], [6.545, 1.385, 16.8], [8.358, 9.957, 22.033], [4.053, 2.986, 18.341], [10.436, 1.202, 18.776], [2.994, 7.561, 17.507], [3.107, 6.456, 22.033], [6.885, 9.955, 20.648], [3.106, 2.957, 22.041], [9.645, 4.707, 22.41], [2.674, 1.557, 18.599], [1.954, 1.206, 22.465], [10.402, 2.621, 16.607], [2.729, 10.158, 17.008], [3.2, 4.692, 17.944], [8.827, 2.925, 14.116], [9.644, 1.205, 22.411], [10.906, 8.15, 18.795], [5.628, 4.535, 18.776], [9.847, 6.438, 18.213], [7.202, 1.206, 22.462], [4.662, 2.238, 13.648], [4.396, 1.208, 22.41], [1.957, 4.71, 22.468], [0.522, 8.208, 20.934], [9.555, 3.175, 18.406], [1.726, 8.467, 16.358], [0.521, 4.705, 20.942], [8.464, 7.923, 18.135], [9.612, 6.458, 20.45], [9.65, 8.21, 22.403], [4.365, 6.453, 20.45], [3.106, 9.96, 22.031], [4.362, 2.96, 20.456], [5.77, 4.702, 20.941], [10.757, 6.995, 16.156], [6.886, 6.451, 20.651], [10.7, 2.827, 14.62], [5.303, 8.337, 18.787], [4.112, 6.684, 13.25], [6.799, 3.082, 13.996], [6.76, 8.399, 16.868], [6.441, 3.461, 15.88], [7.824, 10.436, 17.53], [5.816, 6.358, 16.933], [3.853, 0.594, 15.02], [2.74, 8.141, 12.797], [1.801, 1.585, 15.215], [8.582, 0.308, 12.619], [2.74, 8.914, 14.741], [8.744, 5.595, 16.182]]}, "notes_on_the_results": {"known_limit": "Where our DFT code holds a lanthanide's 4f shell in the core, it uses pslibrary's PAW files with an added f projector. That projector was set by agreement with VASP, so a repeat in VASP isn't wholly independent. "}, "run_times": ["melt and quench of 2 cells with the learned potential PET-MAD, 64 runs (155 atoms): 1,913 to 5,503 s each on 4 vCPUs (AMD EPYC, Intel Xeon).", "r²SCAN relaxation in our DFT code, 128 runs (155 atoms): 96 to 713 s each on 16 vCPUs (AMD EPYC, Intel Xeon).", "HSE06 single point in our DFT code, 4 runs (155 atoms): 552 to 812 s each on 16 vCPUs (AMD EPYC)."]}